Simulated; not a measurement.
{"formula": "HfZr3Sn2", "space_group": "P-4m2", "property": "magnetic moments under pressure", "method": {"name": "r²SCAN, from cells of slightly less and more volume with the shape and atoms relaxed, at 0 K", "program": "dft", "known_error": "In our tests of r²SCAN on three strongly magnetic metals, the net moment's fall with pressure was within 12% of the measured one in two of them, but three times too small in YFe₂, and in 29 crystals whose d ln m/d ln V was 1 or more, another meta-GGA found no magnetic order in half, and typically differed by a factor of two in the rest."}, "notes": ["The values leave out spin–orbit coupling."], "caution": "The crystal's structure or ground state is in some doubt; see the notes after the results.", "structure": {"cell": {"a": 4.143, "c": 7.998}, "sites": [["Hf", "1a", 0, 0, 0], ["Zr", "1b", 0.5, 0.5, 0], ["Zr", "2g", 0, 0.5, 0.3531], ["Sn", "2g", 0, 0.5, 0.7233]], "relaxed_in": "r²SCAN", "starting_structure": "a calculated one from the Alexandria database"}, "values": {"log_moment_slope_with_log_volume": 3.1, "hydrostatic_bulk_modulus_GPa": 106}, "ground_state": {"method": "r²SCAN", "program": "dft", "energy_above_hull_meV_per_atom": 61, "magnetic_order": "antiferromagnetic", "kind_of_order_is_decided_in_this_method": false}, "notes_on_the_results": {"notes": ["With 2% less and more volume (steps of 0.02 in ln V), and the shape and atoms relaxed, in the same magnetic order, the pressure changes by +2.20 and −2.03 GPa, which is a bulk modulus of 106 GPa. Each 1% of volume changes a by 0.40% and c by 0.21%.", "The integral of the spin density's size, which is 0.10 μB per atom, changes by −7.15% when squeezed and by +5.26% when stretched, so d ln m/d ln V is 3.10.", "The remaining notes are on the crystal's structure and ground state.", "The magnetic order is undecided, since the lowest states are too close to rank with confidence. Only some starts reach its moments, and DFT often gives such a metal moments that the real one lacks, so this one's may not be real."]}, "run_times": {"this_property": ["r²SCAN relaxation in a fixed cell, 8 runs (12 atoms, 350 k-points, spin-polarised): from 58 s (2 steps) to 5.6 min (4 steps) on 16 vCPUs, summing to 26 min."]}}